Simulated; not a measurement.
{"step": "Si• + HF → Si–F + H", "site": "a dangling bond on Si, backed by two Ge and one Si", "place": "0.6 Å into the Si₀.₇₅Ge₀.₂₅ from interface 4, the lower (001) face of Si₀.₇₅Ge₀.₂₅ under SiO₂", "stack": "HfO₂/SiO₂ on Si₀.₇₅Ge₀.₂₅(001)", "series": ["a molecule that passivates one dangling bond and frees an H atom (at H116, a dangling bond on Si, backed by two Ge and one Si) in a stack of HfO₂/SiO₂ on Si₀.₇₅Ge₀.₂₅(001), by the molecule", "the step X• + HF → X–F + H (X is the site's own atom), at the dangling bonds in a stack of HfO₂/SiO₂ on Si₀.₇₅Ge₀.₂₅(001)", "X• + HF → X–F + H (X is the site's own atom), at the dangling bond that H116 leaves in a stack of HfO₂/SiO₂ on Si(001), and in stacks of the same bonding, by the channel's share of Ge"], "model": "The clean cell has 289 atoms and is 10.9 × 10.9 Å in the plane. It repeats 16 Å of Si₀.₇₅Ge₀.₂₅, 6 Å of amorphous SiO₂, 10 Å of amorphous HfO₂ and 6 Å of amorphous SiO₂, with no vacuum. The cell is a periodic stack of 16 Å of Si₀.₇₅Ge₀.₂₅(001), at Si's r²SCAN lattice in the plane, and 10 Å of amorphous HfO₂, of about 9.5 g/cm³, with 6 Å of amorphous SiO₂ between them on each side. The alloy is ordered, and its outermost plane on each face is all Si. The channel's two faces have 24 Si–O and 4 Si–H bonds, and 2 Si–Si between their own atoms. The film has just enough oxygen to close every shell. The learned potentials NEP89 and PET-MAD melted the film and cooled it over about 160 ps, with restraints that kept the faces' chosen bonds, the layers and a small dipole, and kept it from crystallising. It was chosen from several such quenches for a clean gap and a weak field in the channel, in r²SCAN, as HfO₂/SiO₂ on Si(001), whose elements were then changed. r²SCAN made and undid 12 defects in it, to let it settle, and relaxed its atoms and its period. A real interface has many local structures, and this is only one model.", "method": "Plane-wave PAW DFT in our DFT code, with waves that fade out about a cutoff of 510 eV and end at 561, the one k-point (¼, ¼, ¼) and 0.01 eV of Gaussian smearing. A model of springs sketched routes for this step, with its possible partners and the sides from which they meet. A learned potential followed those, and proposed 2 routes. The meta-GGA r²SCAN took a single point at each one's top, and relaxed the ends of each, with all atoms free in a fixed lattice. It ran a climbing-image nudged elastic band of five inner images on 2 of them, and the one with about the lowest top is given, with a preference for the named bonds and for low ends. That path dipped under an end, so it was run again from the dip. The screened hybrid HSE06 then relaxed that route's ends and band again. The values in the double range-separated hybrid HISS and the long-range corrected hybrid LC-ωPBE are single points on HSE06's structures. The values in r²SCAN+rVV10 and the GGA RPBE are single points on r²SCAN's structures. The periodic images of each stage's fitted dipole are removed by this study's own model of layered dielectrics. Every functional's start, top and end were solved with a search for lower electronic states. This is one step at one site of one model, and another mechanism can be lower. The energies have no vibrations, tunnelling or temperature.", "known_errors": "Against 10 measured activation energies of H₂'s reaction with dangling bonds and of the H's loss, with zero-point terms, HSE06 was 0.35 eV off on average (16% of their size). That missed our marks, but beat predicting no change between like cases. The others' mean misses were: HISS 0.36 eV (17%), r²SCAN 0.39 eV (18%). At the Si and Ge of a channel, its barriers counted from H₂ in the gas were on average 0.33 eV too low (21%), and its energies to free an H atom 0.48 eV too high (18%). Some of the measured barriers count from H₂ dissolved in the oxide, which could move that first error by 0.1 eV (6%) either way. Those are all in Si, SiGe, SiC or SiO₂, and no other material's, passivant's or step's energy was checked. In 162 cases drawn at random, a wider search from another seed found a top over 0.1 eV lower in r²SCAN for 11, by up to 1.05 eV (65% of its barrier). In 124 cases, VASP's r²SCAN barrier on the same structures differed by 0.01 eV on average (0.9%). A site alone was relaxed once from the clean stack's structure, with no search for lower forms. ", "notes": ["In HSE06 and r²SCAN the H that is given off ends bonded to Si11, and not as a free atom."], "conventions": "The reaction energy is the end's less the start's. Each is this route's own local minimum, with the reactants or the products side by side, and their lowest form can lie well under it. Atoms keep their numbers in the clean stack, but for added ones and the site's own H, which follow those, and z runs across the layers. Each near atom is given in one periodic image, so a bond may cross the cell's edge. An IAO charge is an atom's charge in our DFT code's intrinsic atomic orbitals.", "bonds_in_HSE06": {"broken": ["F290–H291"], "formed": ["Si6–F290", "Si11–H291"]}, "barrier_eV": {"HSE06": 1.71, "HISS": 1.86, "LC-ωPBE": 1.92, "r²SCAN": 1.58, "r²SCAN+rVV10": 1.56, "RPBE": 1.49}, "reverse_barrier_eV": {"HSE06": 1.69, "HISS": 1.82, "LC-ωPBE": 1.82, "r²SCAN": 1.69, "r²SCAN+rVV10": 1.66, "RPBE": 1.54}, "reaction_energy_eV": {"HSE06": 0.02, "HISS": 0.04, "LC-ωPBE": 0.1, "r²SCAN": -0.11, "r²SCAN+rVV10": -0.1, "RPBE": -0.05}, "eV over the neutral dangling bond alone and HF in the gas": {"start": {"HSE06": -0.02, "HISS": -0.07, "LC-ωPBE": -0.07, "r²SCAN": -0.2, "r²SCAN+rVV10": -0.37, "RPBE": 0.4}, "top": {"HSE06": 1.69, "HISS": 1.79, "LC-ωPBE": 1.85, "r²SCAN": 1.38, "r²SCAN+rVV10": 1.19, "RPBE": 1.89}, "end": {"HSE06": 0.0, "HISS": -0.02, "LC-ωPBE": 0.03, "r²SCAN": -0.32, "r²SCAN+rVV10": -0.47, "RPBE": 0.35}}, "eV over the neutral passivated site alone and a free H atom": {"start": {"HSE06": -0.61, "HISS": -0.53, "LC-ωPBE": -0.47, "r²SCAN": -0.68, "r²SCAN+rVV10": -0.76, "RPBE": -0.56}, "top": {"HSE06": 1.09, "HISS": 1.33, "LC-ωPBE": 1.45, "r²SCAN": 0.9, "r²SCAN+rVV10": 0.8, "RPBE": 0.93}, "end": {"HSE06": -0.6, "HISS": -0.49, "LC-ωPBE": -0.37, "r²SCAN": -0.8, "r²SCAN+rVV10": -0.86, "RPBE": -0.61}}, "reaction_energy_between_the_separated_parts_eV": {"HSE06": 0.6, "HISS": 0.46, "LC-ωPBE": 0.4, "r²SCAN": 0.48, "r²SCAN+rVV10": 0.39, "RPBE": 0.96}, "agreement_of_the_functionals": {"spread_of_the_barrier": "0.43 eV, or 25% of HSE06's barrier", "all_give_the_reaction_energy_one_sign": false}, "paths": {"HSE06": {"distance_along_it_angstrom": [0.0, 0.84, 1.48, 2.21, 2.89, 3.83, 4.6], "uncorrected_energy_eV": [0.0, 0.08, 0.26, 0.55, 1.7, 0.53, 0.01], "lengths_angstrom": {"Si6–F290": [2.78, 2.61, 2.51, 2.43, 1.79, 1.61, 1.61], "Si11–H291": [3.28, 3.48, 3.38, 3.1, 3.07, 2.32, 1.58], "F290–H291": [0.96, 0.95, 0.93, 0.93, 1.19, 2.46, 3.13]}}, "r²SCAN": {"distance_along_it_angstrom": [0.0, 0.69, 1.35, 2.17, 2.75, 3.58, 4.39], "uncorrected_energy_eV": [0.0, 0.06, 0.21, 0.55, 1.57, 0.45, -0.12], "lengths_angstrom": {"Si6–F290": [2.78, 2.62, 2.53, 2.42, 1.8, 1.62, 1.61], "Si11–H291": [3.29, 3.44, 3.42, 3.06, 2.95, 2.34, 1.58], "F290–H291": [0.97, 0.96, 0.94, 0.93, 1.21, 2.34, 3.1]}}}, "hydrogen's_vibrations_in_r²SCAN": {"moving_atoms_with_all_others_held": ["H291"], "harmonic_modes_per_cm": {"start": [802, 984, 2960], "top": ["1493i", 281, 594], "end": [433, 609, 1614]}, "zero_point_energy_to_add_eV": {"barrier": {"H": -0.24, "D": -0.17}, "reverse_barrier": {"H": -0.11, "D": -0.078}, "reaction_energy": {"H": -0.13, "D": -0.092}}}, "rates": {"about": "Estimates as (kT/h) exp(−barrier/kT), with any zero-point term above, and with no entropy or tunnelling. They are for atoms that already lie as at that end, so the supply of a reactant isn't in them. A barrier under 0.15 eV has none, nor has a path with no top between its ends, or an end that is held or that lies over a dip. The isotope ratio is from the harmonic partition functions of the modes above. An error of 0.1 eV is a factor of 18 at 125 °C, and of 6 at 400 °C.", "forward at 125 °C": {"log10_per_second": {"HSE06": -5.7, "HISS": -7.6, "LC-ωPBE": -8.3, "r²SCAN": -4.0, "r²SCAN+rVV10": -3.8, "RPBE": -2.9}, "spread_in_decades": 5.4, "rate_over_that_with_D_for_every_moving_H": 6.3}, "forward at 400 °C": {"log10_per_second": {"HSE06": 2.1, "HISS": 1.0, "LC-ωPBE": 0.6, "r²SCAN": 3.1, "r²SCAN+rVV10": 3.3, "RPBE": 3.8}, "spread_in_decades": 3.2, "rate_over_that_with_D_for_every_moving_H": 2.8}, "reverse at 125 °C": {"log10_per_second": {"HSE06": -7.1, "HISS": -8.7, "LC-ωPBE": -8.7, "r²SCAN": -7.1, "r²SCAN+rVV10": -6.7, "RPBE": -5.2}, "spread_in_decades": 3.5, "rate_over_that_with_D_for_every_moving_H": 2.5}, "reverse at 400 °C": {"log10_per_second": {"HSE06": 1.3, "HISS": 0.3, "LC-ωPBE": 0.3, "r²SCAN": 1.3, "r²SCAN+rVV10": 1.5, "RPBE": 2.4}, "spread_in_decades": 2.1, "rate_over_that_with_D_for_every_moving_H": 1.8}}, "electrons_in_HSE06": {"gap of Si₀.₇₅Ge₀.₂₅, eV": 0.91, "start": {"iao_charges": {"F290": -0.52, "H291": 0.44, "Si6": 0.03}, "hirshfeld_spins": {"Si6": 0.55}, "localised orbitals over the valence edge of Si₀.₇₅Ge₀.₂₅": [{"eV": -0.45, "spin": "up", "filling": 1.0, "largest_shares": {"Si6": 0.37, "Si5": 0.06}}, {"eV": 1.1, "spin": "down", "filling": 0.0, "largest_shares": {"Si6": 0.34, "Si5": 0.08}}]}, "top": {"iao_charges": {"F290": -0.42, "H291": 0.2, "Si6": 0.37}, "hirshfeld_spins": {"H291": 0.27, "Si6": 0.15, "F290": 0.12, "Si3": 0.05}, "localised orbitals over the valence edge of Si₀.₇₅Ge₀.₂₅": [{"eV": 0.29, "spin": "up", "filling": 1.0, "largest_shares": {"H291": 0.34, "Si6": 0.12, "F290": 0.1}}]}, "end": {"iao_charges": {"F290": -0.53, "H291": -0.07, "Si6": 0.62}, "hirshfeld_spins": {"Si19": 0.18, "H291": 0.15, "Si3": 0.13, "Si11": 0.12}, "localised orbitals over the valence edge of Si₀.₇₅Ge₀.₂₅": [{"eV": 0.68, "spin": "down", "filling": 0.0, "largest_shares": {"Si19": 0.15, "H291": 0.15, "Si3": 0.1, "Si11": 0.09}}]}}, "ends_in_HSE06": {"start": [{"atom": "F290", "bonds_angstrom": {"H291": 0.961}}, {"atom": "H291", "bonds_angstrom": {"F290": 0.961}}, {"atom": "Si6", "bonds_angstrom": {"Ge16": 2.36, "Ge9": 2.364, "Si5": 2.374}, "bond_angles_degrees": [103.7, 107.1, 110.9]}], "end": [{"atom": "F290", "bonds_angstrom": {"Si6": 1.61}}, {"atom": "H291", "bonds_angstrom": {"Si11": 1.583}}, {"atom": "Si6", "bonds_angstrom": {"F290": 1.61, "Ge16": 2.348, "Ge9": 2.35, "Si5": 2.422}, "bond_angles_degrees": [106.5, 106.9, 108.2, 109.5, 111.1, 114.4]}]}, "near_atoms_in_HSE06_angstrom": {"start": {"H291": [-0.08, 0.82, -1.06], "F290": [-0.3, 0.33, -0.26], "Si6": [-1.41, -2.06, 0.61], "O113": [2.32, 0.74, -1.02], "O180": [0.35, 1.75, -2.18], "Si3": [2.46, 1.51, 0.41], "Ge16": [-2.18, -0.21, 1.84], "Si11": [0.68, 2.54, 1.62], "O213": [-1.9, -0.31, -2.57], "Si203": [1.91, 1.28, -2.49], "O108": [-2.18, 2.6, 0.26], "Si24": [-0.66, 1.19, 3.07], "Ge9": [0.47, -2.81, 1.83], "Si7": [-3.26, 1.42, 0.53], "O276": [-0.01, -2.31, -2.73], "Si8": [-0.98, 3.68, 0.34], "O157": [1.87, 0.03, -3.49], "Si154": [-0.74, 2.93, -2.53], "Si131": [-1.53, -1.78, -3.11], "Si257": [-3.04, 0.86, -2.41], "O177": [-2.22, 2.24, -2.64], "O111": [1.27, -4.01, -1.01], "O118": [-0.67, 3.97, -1.26], "Si243": [1.33, -3.26, -2.44], "O161": [-2.72, -2.72, -2.61], "Si5": [-3.0, -3.82, 0.64], "Si21": [-3.57, -1.49, 3.26], "O115": [-3.44, -4.45, -0.82]}, "top, those over 0.1 Å from the start": {"H291": [0.0, 0.0, 0.0], "F290": [-0.39, -1.03, -0.46], "Si6": [-1.28, -1.98, 0.76], "Ge9": [0.53, -2.85, 1.94], "O276": [-0.02, -2.33, -2.83], "Si5": [-2.94, -3.74, 0.59]}, "end, those over 0.1 Å from the start": {"H291": [0.25, 1.1, 0.66], "F290": [-0.8, -1.51, -0.7], "Si6": [-1.34, -1.99, 0.73], "Si3": [2.56, 1.54, 0.35], "Si11": [0.6, 2.4, 1.5], "O213": [-1.89, -0.27, -2.74], "Si24": [-0.7, 1.24, 3.16], "O276": [0.02, -2.33, -2.95], "Si131": [-1.51, -1.76, -3.21], "O111": [1.2, -3.9, -1.02]}}, "other_routes_in_r²SCAN": ["Its top lies 1.16 eV under the given one's, and in it Si5–Si6 also breaks."], "run_times": ["r²SCAN relaxation in our DFT code (289 atoms): 197 s on 16 vCPUs (AMD EPYC).", "r²SCAN single point with a search for lower states in our DFT code, 6 runs (288 to 290 atoms): 210 to 649 s each on 32 vCPUs (AMD EPYC, Intel Xeon).", "sketches of the reaction's routes from a model of springs: 3 s on 2 vCPUs (Intel Xeon).", "searches for saddles and their ends with a learned potential, and not DFT (290 atoms): 48 s on one shared H100.", "r²SCAN single point in our DFT code, 2 runs (290 atoms): 98 to 342 s each on 32 vCPUs (AMD EPYC, Intel Xeon).", "r²SCAN relaxation of a reaction's end in our DFT code, 7 runs (288 to 290 atoms): 164 to 539 s each on 32 vCPUs (AMD EPYC, Intel Xeon).", "r²SCAN elastic band in our DFT code, 3 runs (290 atoms): 4,533 to 10,767 s each on 32 vCPUs (Intel Xeon).", "r²SCAN relaxation of a reaction's end in our DFT code (289 atoms): 212 s on 16 vCPUs (AMD EPYC).", "HSE06 relaxation in our DFT code (289 atoms): 642 s on 32 vCPUs (AMD EPYC).", "HSE06 single point with a search for lower states in our DFT code, 2 runs (288 to 289 atoms): 67 to 87 s each on one H200.", "HSE06 relaxation of a reaction's end in our DFT code (290 atoms): 1,372 s on 32 vCPUs (Intel Xeon).", "HSE06 relaxation of a reaction's end in our DFT code, 2 runs (289 to 290 atoms): 23 to 45 s each on one H100.", "HSE06 elastic band in our DFT code (290 atoms): 561 s on one H100.", "HSE06 single point with a search for lower states in our DFT code, 3 runs (290 atoms): 1,540 to 2,079 s each on 60 vCPUs (Intel Xeon).", "HSE06 relaxation of a reaction's end in our DFT code (288 atoms): 43 s on one H200.", "HSE06 single point with a search for lower states in our DFT code (289 atoms): 81 s on one H100.", "HISS single point with a search for lower states in our DFT code, 2 runs (290 atoms): 2,260 to 3,962 s each on 60 vCPUs (Intel Xeon).", "HISS single point with a search for lower states in our DFT code, 3 runs (289 to 290 atoms): 85 to 105 s each on one H100.", "HISS single point with a search for lower states in our DFT code (288 atoms): 80 s on one H200.", "RPBE single point with a search for lower states in our DFT code, 6 runs (288 to 290 atoms): 91 to 372 s each on 32 vCPUs (AMD EPYC, Intel Xeon).", "r²SCAN+rVV10 single point with a search for lower states in our DFT code, 6 runs (288 to 290 atoms): 119 to 481 s each on 32 vCPUs (AMD EPYC, Intel Xeon).", "LC-ωPBE single point with a search for lower states in our DFT code, 3 runs (290 atoms): 3,946 to 7,065 s each on 60 vCPUs (AMD EPYC, Intel Xeon).", "LC-ωPBE single point with a search for lower states in our DFT code, 2 runs (288 to 289 atoms): 144 to 158 s each on one H200.", "LC-ωPBE single point with a search for lower states in our DFT code (289 atoms): 163 s on one H100.", "r²SCAN displacements of hydrogen in our DFT code, 3 runs (290 atoms): 378 to 1,065 s each on 32 vCPUs (AMD EPYC, Intel Xeon)."]}